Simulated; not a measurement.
{"property": "capture of carriers at a defect's level", "host": "Hf₀.₅Zr₀.₅O₂ in hafnia's polar orthorhombic form, with Hf and Zr in alternate (001) planes", "formula": "HfZrO4", "space_group": "Pc", "defect": "Sc on a site of Hf next to W on a site of Hf", "symbol": "Sc_Hf–W_Hf", "level": "(+1/0)", "series": ["Capture at the levels of Sc_Hf–W_Hf in Hf₀.₅Zr₀.₅O₂ in hafnia's polar orthorhombic form, with Hf and Zr in alternate (001) planes", "Capture at the (+1/0) level of Sc_Hf in Hf₀.₅Zr₀.₅O₂ in hafnia's polar orthorhombic form, with Hf and Zr in alternate (001) planes, alone and with a neighbouring defect", "Capture at the (+1/0) level of W_Hf in Hf₀.₅Zr₀.₅O₂ in hafnia's polar orthorhombic form, with Hf and Zr in alternate (001) planes, alone and with a neighbouring defect"], "method": "Every value is calculated by DFT, and not measured, in our plane-wave PAW DFT code. Each is under its method's name: the screened hybrid HSE06; DD-r²SCAN, which is r²SCAN with a share of 1/ε∞ = 0.205 of unscreened exact exchange; the middle-range hybrid HISS; or plain r²SCAN, whose gap is too narrow. The cell has 144 sites, on r²SCAN's lattice, with one mean-value k-point and smooth cutoffs centred on 510 eV (HSE06 and HISS) and 540 eV (DD-r²SCAN and r²SCAN). Each charge's start came from a search of many sites, shapes and spins in r²SCAN and HSE06, on an earlier build. HSE06 relaxed those starts. To find two states that a downhill path joins, one charge's structure is then given the other charge and relaxed. Each method relaxed both states at those spins, and followed each along the line through the minima, with closed shells kept unpolarised. Lower electronic states were searched for at both minima's structures, and not at the other points. The points take a looser SCF tolerance than the default, which moved a test's energy by under 0.2 meV. Where the carrier leaves its orbital on the defect, the difference of the two curves is extended as a straight line. Levels have Kumagai and Oba's correction (Phys. Rev. B 89, 195205), and count from that method's own band edges. The ions beyond the cell are added, as a second vibration that a point charge displaces, to the relaxation energies, Huang–Rhys factors, light, barriers and cross-sections. Cross-sections follow Alkauskas, Yan and Van de Walle (Phys. Rev. B 90, 075202), on each method's anharmonic curves. All take HSE06's electron–phonon coupling with the bands within 26 meV of the edge, uncorrected for the cell's charge, and a point charge's Sommerfeld factor at HSE06's harmonic mean mass. That analysis is by our own code. There is no spin–orbit coupling, dispersion term, vibrational entropy or narrowing of the gap by vibrations.", "lab_check": {"result": "This kind missed most of the marks that were set before it was compared with measurements. Only its levels passed. The figures are HSE06's, mostly for Si, Ge and GaN, and no gate oxide or silicon nitride was checked.", "levels": "Passed in HSE06 and DD-r²SCAN, and missed in the other two. 55 of 57 were found, and missed by 0.13 eV on average (10% of the gap), and by up to 0.67. DD-r²SCAN's missed by 0.13, HISS's by 0.18 and r²SCAN's by 0.28. Differences within a host missed by 0.14 eV, which is 90% of their mean size, though those over 0.2 eV had the right sign in 93% of pairs. The only three in oxides (Ga₂O₃ and ZnO) were all about 0.4 eV too shallow (34 to 71% of their depth). HSE06's gaps of GaN and AlN are 8% too narrow, and the other hybrids' 5 to 16% too wide. Oxides' gaps may be further off.", "relaxation_energies": "Missed. 20 were too large by 0.17 eV on average (53% of the measured mean), as an offset and not a factor, and the other hybrids' were larger still. In GaN about 0.07 eV of that comes from how the measured ones are defined. Changes within a host were good to 28%, and those over 0.1 eV had the right sign in 96% of pairs. Ten phonon energies were 37% too low, largely as they leave out the ions beyond the cell.", "light": "Missed. All 16 energies were too low, by 0.45 eV on average (17%; DD-r²SCAN's missed by 12% and HISS's by 11%) and by up to 1.3 in ZnO, though changes over 0.2 eV within a host all had the right sign. Ten widths in GaN were within 11% on average, but their order was unreliable.", "cross_sections": "Missed badly. 30 of 44 got a value. The 16 that release under three times their relaxation energy were off by a median factor of 10, and by up to 10⁵. The other 14 were off by a median factor of about 6,000, and by up to 10¹⁰ or more, nearly all too low, as were all 7 at attractive centres.", "barriers": "Missed. The cross-sections' own had a value for only 11, which missed by 0.02 eV on average, or as much as their size. Of the 16 classical barriers on the curves, 8 were under 0.1 eV, and the rest were 0.12 to 2.3 eV. So a high barrier or a small cross-section here doesn't show that the real capture is slow."}, "known_error": "A random sample, of 69 levels of 25 defects, was repeated in HSE06 in a cell about twice as large, at one k-point. In gaps over 2 eV the levels moved by 0.3% of the gap on average, the relaxation energies by 1.5% of their mean and the barriers by 5% of theirs. In narrower gaps those were 1.3%, 7% and 27%, the last mostly in a few cases. Cross-sections typically moved under twofold, but at worst by over 10⁵ (in Ge). By the later, fuller set of those repeats, about one in nine distances between the minima, and one in seven Huang–Rhys factors, moved by 10% or more. Searching 26 crossings in all coordinates changed their barriers by about 20% of their mean, and lowered 5 by over 0.1 eV. In a small cell, VASP's HSE06 repeated 172 sums of the two relaxation energies to 0.3% of their mean in the wider gaps, and to 0.5% in the narrower. In one more it ended in another electronic state, and was 55% higher. A barrier that rests on an extended curve is rough. Searching 61 defects again, with three times the random moves, found a lower state at 7 of their 183 stable charges (4%).", "definitions": "Q is the mass-weighted distance along the straight line from the higher charge's minimum (x = 0) to the lower's (x = 1). A charge's relaxation energy is its energy at the other's structure above its own minimum. Its phonon energy is from the cell's curvature along Q about that minimum, and its Huang–Rhys factor counts the phonons in its relaxation. A barrier on the curves is the least classical energy at which the two states meet, with the carrier at its band's edge. Tunnelling or a crossing off the line can make a real activation energy far lower, and a repulsive centre's field adds to it. Marcus's is (released − λ)²/4λ, for the mean relaxation energy λ, where the two are within twofold. A capture is inverted if it releases more than the final charge's relaxation energy. Light's energies are vertical ones, between the level and that band's edge. They're given where they lie in the gap and both charges keep the carrier on the defect, and don't show that it glows. A width is at half height, for a Gaussian. It takes one vibration along the line for all those in the cell, and so is narrower than they would give wherever soft and stiff ones both take part. A cross-section is for direct capture by many phonons alone, into one final structure, and is the coefficient over √(3kT/m), with the density-of-states mass. It leaves out capture through excited or hydrogen-like states, other vibrations, Auger capture and light, so a real one can be far larger. The carrier is taken to be in its band, though many oxides trap holes by themselves. A host's atom between the sites, with an empty site beside it, has sometimes just swung aside by about 1 Å, with its bonds whole. A small v is a vacancy.", "notes_with_values_in_HSE06_unless_they_name_another_method": ["In this host HSE06 traps a hole with no defect, about 0.35 eV from its band's edge. So a defect binds one only by as much as its level is deeper than that.", "Some of these results are doubtful; see the notes after them."], "band_gap_eV": {"HSE06": 5.62, "DD-r²SCAN": 6.33, "HISS": 6.49, "r²SCAN": 4.47}, "level_above_valence_band_eV": {"HSE06": 3.28, "DD-r²SCAN": 3.56, "HISS": 3.64, "r²SCAN": 2.66}, "distance_between_the_minima_u½Å": {"HSE06": 1.79, "DD-r²SCAN": 1.79, "HISS": 1.8, "r²SCAN": 1.64}, "longest_move_of_an_atom_Å": {"HSE06": 0.14, "DD-r²SCAN": 0.14, "HISS": 0.14, "r²SCAN": 0.13}, "part_of_each_relaxation_energy_from_ions_beyond_the_cell_eV": 0.29, "states": [{"charge": 1, "net_spin_μB": 0, "structure_in_HSE06": "One Sc lies on a 7-fold site of Hf, with 7 O at 2.05 to 2.42 Å. One W lies on a 7-fold site of Hf, with 7 O at 1.79 to 2.21 Å. Those two atoms are 3.85 Å apart.", "relaxation_energy_eV": {"HSE06": 0.97, "DD-r²SCAN": 1.0, "HISS": 1.06, "r²SCAN": 0.88}, "phonon_energy_meV": {"HSE06": 43, "DD-r²SCAN": 45, "HISS": 46, "r²SCAN": 44}, "Huang_Rhys_factor": {"HSE06": 19.0, "DD-r²SCAN": 19.0, "HISS": 20.0, "r²SCAN": 17.0}}, {"charge": 0, "net_spin_μB": 1, "structure_in_HSE06": "One Sc lies on a 7-fold site of Hf, with 7 O at 2.05 to 2.35 Å. Those two atoms are 3.78 Å apart.", "relaxation_energy_eV": {"HSE06": 0.97, "DD-r²SCAN": 1.0, "HISS": 1.07, "r²SCAN": 0.86}, "phonon_energy_meV": {"HSE06": 42, "DD-r²SCAN": 43, "HISS": 45, "r²SCAN": 43}, "Huang_Rhys_factor": {"HSE06": 20.0, "DD-r²SCAN": 20.0, "HISS": 21.0, "r²SCAN": 17.0}}], "electron_capture": {"reaction": "Sc_Hf–W_Hf(+1) + e⁻ → Sc_Hf–W_Hf(0)", "centre": "attractive", "energy_released_eV": {"HSE06": 2.34, "DD-r²SCAN": 2.78, "HISS": 2.86, "r²SCAN": 1.81}, "barrier_rests_on_an_extended_curve_in": "HSE06, HISS and r²SCAN", "Marcus's_barrier_eV": {"HSE06": 0.48, "DD-r²SCAN": 0.79, "HISS": 0.76, "r²SCAN": 0.26}, "emitted_light_eV": {"HSE06": 1.37, "DD-r²SCAN": 1.78, "HISS": 1.79, "r²SCAN": 0.95}, "its_width_at_0_K_eV": {"HSE06": 0.53, "DD-r²SCAN": 0.54, "HISS": 0.57, "r²SCAN": 0.5}, "absorbed_light_that_frees_the_carrier_eV": {"HSE06": 3.31, "DD-r²SCAN": 3.78, "HISS": 3.92, "r²SCAN": 2.68}, "doubts_on_the_cross_section": "An attractive centre often captures much faster through its hydrogen-like states.", "direct_multiphonon_cross_section_at_300_K_cm²": {"HSE06": 2e-19, "DD-r²SCAN": 4.7e-22, "HISS": 1.4e-21, "r²SCAN": 2.1e-17}, "its_range_among_the_hybrids_in_decades": 2.6, "in_HSE06": {"coupling_eV_per_u½Å": 0.011, "coupling_taken_at": "Sc_Hf–W_Hf(0)", "Sommerfeld_factor_at_300_K": 9.2, "coefficient_at_300_K_cm³_per_s": 1.8e-12, "cross_section_cm²": {"150 K": 1e-19, "450 K": 6.7e-19}, "its_activation_energy_near_300_K_eV": 0.06}}, "hole_capture": {"reaction": "Sc_Hf–W_Hf(0) + h⁺ → Sc_Hf–W_Hf(+1)", "centre": "neutral", "energy_released_eV": {"HSE06": 3.28, "DD-r²SCAN": 3.56, "HISS": 3.64, "r²SCAN": 2.66}, "Marcus's_barrier_eV": {"HSE06": 1.38, "DD-r²SCAN": 1.63, "HISS": 1.56, "r²SCAN": 0.93}, "emitted_light_eV": {"HSE06": 2.31, "DD-r²SCAN": 2.55, "HISS": 2.58, "r²SCAN": 1.78}, "its_width_at_0_K_eV": {"HSE06": 0.53, "DD-r²SCAN": 0.54, "HISS": 0.56, "r²SCAN": 0.52}, "absorbed_light_that_frees_the_carrier_eV": {"HSE06": 4.25, "DD-r²SCAN": 4.55, "HISS": 4.7, "r²SCAN": 3.51}, "doubts_on_the_cross_section": "In HSE06 the capture releases over three times its relaxation energy, where one vibration gives far too little, and other routes usually take over.", "direct_multiphonon_cross_section_at_300_K_cm²": {"HSE06": "under 1e-24", "DD-r²SCAN": "under 1e-24", "HISS": "under 1e-24", "r²SCAN": 1.1e-23}, "in_HSE06": {"coupling_eV_per_u½Å": 0.0074, "coupling_taken_at": "Sc_Hf–W_Hf(+1)", "Sommerfeld_factor_at_300_K": 1.0}}, "agreement_between_methods": {"the_level_lies": {"in the gap's upper half": "HSE06, DD-r²SCAN, HISS and r²SCAN"}, "the_lower_barrier_on_the_curves_is": {"the electron's": "HSE06, DD-r²SCAN, HISS and r²SCAN"}, "the_electron's_capture_is": {"inverted": "HSE06, DD-r²SCAN, HISS and r²SCAN"}, "the_hole's_capture_is": {"inverted": "HSE06, DD-r²SCAN, HISS and r²SCAN"}, "range_of_λ_among_the_hybrids_as_percent_of_its_mean": 9}, "atoms_in_HSE06": {"orbital_that_takes_the_carrier": "By Löwdin's projections at x = 0.5 and one k-point, which can make like atoms differ, it has 66% on W1 (mostly d) and 9% on O1 (mostly p), and 1% on the half of the atoms that is furthest from the defect.", "bonds_and_near_distances_that_change_most_Å_from_+1_to_0": ["Zr1–O1 2.370 → 2.198", "Zr2–O3 2.474 → 2.327", "O1–Sc1 2.421 → 2.299", "O3–W1 1.950 → 2.059", "O1–W1 1.785 → 1.894", "O2–W1 1.937 → 2.007"], "columns": "atom | place at x = 0, in Å from the defect's middle | move to x = 1, in Å | moments at x = 0 and 1, in μB | Bader charges likewise", "nearest_atoms": ["Sc1 | -1.36 1.36 0.04 | 0.05 -0.03 -0.02 | 0.00 0.00 | 2.19 2.19", "W1 | 1.36 -1.36 -0.04 | 0.01 0.03 0.00 | 0.00 0.75 | 3.22 2.89", "O1 | 0.56 0.09 -0.71 | -0.07 0.07 -0.10 | 0.00 0.06 | -1.14 -1.27", "O2 | 2.25 -2.59 -1.23 | 0.06 -0.01 -0.04 | 0.00 0.02 | -1.27 -1.31", "O3 | 0.12 -2.30 1.14 | -0.09 0.01 0.06 | 0.00 0.03 | -1.29 -1.33", "O5 | 3.06 -0.42 -0.65 | -0.01 0.05 -0.06 | 0.00 0.02 | -1.31 -1.32", "O6 | -2.18 -0.33 -0.78 | -0.03 -0.01 0.01 | 0.00 0.00 | -1.37 -1.37", "O7 | -2.70 2.36 1.26 | 0.01 -0.01 -0.02 | 0.00 0.00 | -1.37 -1.38", "O9 | -0.21 2.60 -1.30 | -0.01 0.05 0.01 | 0.00 0.00 | -1.40 -1.40", "O10 | 2.62 -2.67 1.19 | -0.03 -0.03 0.01 | 0.00 0.02 | -1.35 -1.36", "O11 | -0.21 -2.31 -1.26 | 0.00 -0.01 0.00 | 0.00 0.01 | -1.34 -1.34", "O12 | -0.04 2.71 1.25 | 0.01 0.00 0.00 | 0.00 0.00 | -1.37 -1.37", "Zr1 | 1.04 1.39 -2.63 | -0.02 -0.04 0.05 | 0.00 0.01 | 2.74 2.74", "Zr2 | -1.64 -1.29 2.55 | 0.02 -0.03 -0.03 | 0.00 0.01 | 2.74 2.73"]}, "curves_in_HSE06": {"columns": "x | Q in u½Å | the cell's energy in eV above its own minimum, of Sc_Hf–W_Hf(+1) | of Sc_Hf–W_Hf(0). Brackets mark a point that the curve leaves out, as one charge's electrons are changing their state there or before it, and a dash one that wasn't obtained.", "points": ["-1.76 | -3.15 | 2.621 | –", "-1.32 | -2.37 | 1.417 | (3.583)", "-0.89 | -1.59 | 0.615 | (2.397)", "-0.44 | -0.80 | 0.149 | 1.405", "0.00 | 0.00 | 0.000 | 0.679", "0.25 | 0.45 | 0.045 | 0.384", "0.50 | 0.90 | 0.176 | 0.171", "0.75 | 1.35 | 0.390 | 0.043", "1.00 | 1.79 | 0.685 | 0.000", "1.45 | 2.60 | 1.418 | 0.141", "1.93 | 3.46 | 2.476 | 0.605", "2.41 | 4.32 | 3.835 | 1.410", "2.90 | 5.20 | 5.557 | 2.617"]}, "host_crystal": {"primitive_cell_Å": ["0.0000 5.0511 0.0000", "-0.0077 0.0000 5.0781", "5.2654 0.0000 -0.0080"], "supercell_matrix": [[-2, 1, -1], [1, -2, -1], [-1, -2, 1]], "nearest_image_Å": 12.5, "means_over_directions_in_r²SCAN": {"optical_permittivity": 4.88, "static_permittivity": 23.6, "mean_longitudinal_optical_phonon_meV": 83}, "masses_of_one_band_and_valley_in_HSE06": {"electron": {"density_of_states": 1.8, "harmonic_mean": 1.8}, "hole": {"density_of_states": 2.5, "harmonic_mean": 1.7}}}, "notes_on_the_results": {"notes_with_values_in_HSE06_unless_they_name_another_method": ["This Sc_Hf–W_Hf(0) lies 0.02 eV above the lowest that was found at that charge. The level between the two charges' lowest states is at 3.26 eV from the valence band's edge."]}, "run_times": ["HSE06 relaxation and search for lower electronic states in our DFT code, 3 runs (144 atoms): 29 to 45 s each on one H100.", "HSE06 in our DFT code: both charges' relaxations, the points of both curves, and the searches for lower electronic states (144 atoms): 259 s on one H100.", "HSE06 relaxation of the perfect supercell, and band edges in the primitive cell, in our DFT code (144 atoms): 24 s on one H200.", "HSE06 electron–phonon couplings with the band edges in our DFT code (144 atoms): 149 s on one H100.", "DD-r²SCAN in our DFT code: both charges' relaxations, the points of both curves, and the searches for lower electronic states (144 atoms): 293 s on one H100.", "DD-r²SCAN relaxation of the perfect supercell, and band edges in the primitive cell, in our DFT code (144 atoms): 24 s on one H200.", "HISS in our DFT code: both charges' relaxations, the points of both curves, and the searches for lower electronic states (144 atoms): 366 s on one H100.", "HISS relaxation of the perfect supercell, and band edges in the primitive cell, in our DFT code (144 atoms): 34 s on one H200.", "r²SCAN in our DFT code: both charges' relaxations, the points of both curves, and the searches for lower electronic states (144 atoms): 816 s on 32 vCPUs (Intel Xeon 6975P-C).", "r²SCAN relaxation of the perfect supercell, and band edges in the primitive cell, in our DFT code (144 atoms): 17 s on 32 vCPUs (AMD EPYC)."]}